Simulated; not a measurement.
{"formula": "Y2P", "space_group": "Pnma", "property": "relaxed structure and formation energy", "method": {"name": "r²SCAN", "program": "dft", "known_error": "On compounds other than oxides and halides in our tests, it missed measured formation enthalpies by 0.06 eV per atom and volumes by 1.6% on average. Its competing phases and elements may have used any of our builds. Put on one zero, their energies agreed within 0.13 meV per atom in nine of ten, but about one magnetic run in fifty ended in another state."}, "notes": ["A learned potential took the relaxation's first steps, and DFT finished it. No distortion of lower symmetry was looked for, except any that an order of spins or orbitals brings, so the crystal may be unstable against one.", "The hull is built from a list of measured and predicted phases of these elements, in the same method. Most of those were relaxed by a learned potential and then loosely by DFT, which in a few left the potential's cell as it was.", "In our tests the cohesive energies of 22 transition metals missed by 0.4 eV per atom on average, and a compound carries its elements' errors in proportion.", "The states at the Fermi level are averaged over about 0.1 eV.", "A label such as Y1 counts that element's sites, in the structure's order.", "The formation energy is relative to hcp Y (ferromagnetic in r²SCAN, unlike the real metal; the moments lower that metal by about 40 meV per Y atom) and black P (measured enthalpies usually start from red P or else from white P, which lies higher)."], "caution": "Some of these results are doubtful; see the notes after them.", "values": {"formation_energy_eV_per_atom": -1.16, "energy_above_hull_meV_per_atom": 94, "cohesive_energy_eV_per_atom": 5.04, "band_gap_eV": 0.0, "states_at_fermi_level_per_eV_per_atom": 0.57, "unenhanced_sommerfeld_coefficient_mJ_per_K2_per_mol_of_atoms": 1.34, "density_g_per_cm3": 4.69, "volume_Å3_per_atom": 24.65, "magnetic_order": "none", "dimensions_of_bonding": 3, "is_polar": false, "nearest_neighbours_Å": {"Y–P": 2.79}, "neighbours": {"Y1": "4 P (2 at 2.79 and 2 at 2.94 Å) and 5 Y (1 at 3.31, 2 at 3.48 and 2 at 3.63 Å)", "Y2": "4 P (2 at 2.92, 1 at 2.96 and 1 at 3.15 Å) and 7 Y at 3.31 to 3.63 Å", "P": "8 Y at 2.79 to 3.15 Å"}, "lowest_mixture_of_other_formulas": [{"formula": "Y6P5", "space_group": "C2/m", "share_of_atoms": 0.733, "formation_energy_eV_per_atom": -1.709, "structure_is_from": "Alexandria"}, {"formula": "Y", "share_of_atoms": 0.267}], "energy_above_that_mixture_meV_per_atom": 94}, "structure": {"cell": {"a": 7.445, "b": 3.857, "c": 10.302}, "sites": [["Y", "4c", 0.028, 0.25, 0.1997], ["Y", "4c", 0.3213, 0.25, 0.9585], ["P", "4c", 0.1756, 0.25, 0.672]], "relaxed_in": "r²SCAN", "before_relaxation": {"source": "a calculated one from the Alexandria database", "space_group": "Pnma", "cell": {"a": 7.445, "b": 3.854, "c": 10.289}, "sites": [["Y", "4c", 0.0274, 0.25, 0.1999], ["Y", "4c", 0.3211, 0.25, 0.9567], ["P", "4c", 0.1773, 0.25, 0.6705]]}}, "notes_on_the_results": {"notes": ["Through its 4 P, Y1 shares edges with 8 Y, and corners with 12 Y (Y–P–Y 75 to 145°). Through its 4 P, Y2 shares edges with 6 Y, and corners with 16 Y (Y–P–Y 75 to 145°).", "Another structure of this formula, one from Alexandria in space group R-3m, lies 30 meV per atom below the crystal. That structure has a formation energy of −1.189 eV per atom and 27.7 Å³ per atom, and is listed with 3 atoms in its primitive cell. On its own mesh of k-points, that structure's gap is zero in r²SCAN.", "No lower state came from starting with parallel or opposed spins."]}, "run_times": {"relaxation_and_ground_state": ["The learned potential PET-MAD, first guess at the structure, which DFT may not use (12 atoms): 11 s on 4 vCPUs (AMD EPYC).", "r²SCAN single point, 3 runs (12 atoms): from 6 s (144 k-points, light settings) to 34 s (160 k-points, light settings) on 4 vCPUs, summing to 59 s.", "r²SCAN single point, 9 runs: from 14 s (12 atoms, 144 k-points, spin-polarised, light settings) to 56 s (24 atoms, 80 k-points, spin-polarised, light settings) on 16 vCPUs (Intel Xeon), summing to 4.2 min.", "r²SCAN relaxation (12 atoms, 120 k-points, 6 steps): 20 s on 16 vCPUs (Intel Xeon).", "r²SCAN single point with band energies (12 atoms, 144 k-points, bands at 162 k-points): 23 s on 16 vCPUs (Intel Xeon).", "Together these used 83 vCPU-minutes."]}}